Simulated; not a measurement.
{"formula": "BaNb3O7N", "space_group": "Cm", "property": "refractive index and optical absorption", "method": {"name": "r²SCAN by independent particles, moved to HSE06's gap, without excitons, local fields, phonons or spin–orbit coupling", "program": "dft", "known_error": "In our tests on 54 crystals with direct gaps over 1.2 eV, it missed the refractive index measured below the gap by 3% on average, while Abbe numbers were about a quarter too high, and absorption near the edge was often only half the measured."}, "notes": ["The onsets share the error of HSE06's gap. In our tests on 25 oxides of early transition metals to which it gave 2 to 4 eV, HSE06 missed the measured gap, mostly an edge of absorption, by 0.4 eV on average, and was usually too wide.", "The remaining notes are on the crystal's structure and ground state.", "The gap in r²SCAN is typically 20 to 30% too narrow, by our tests."], "caution": "The crystal's structure or ground state is in some doubt; see the notes after the results.", "values": {"refractive_index_at_long_wavelengths": 2.23, "electronic_permittivity": 4.97, "refractive_index_at_589_nm": 2.36, "refractive_index_at_589_nm_by_polarisation": {"at 14° from a": 2.22, "at 15° from c": 2.39, "along b": 2.47}, "birefringence_at_long_wavelengths": 0.136, "birefringence_at_589_nm": 0.251, "abbe_number": null, "onset_of_direct_absorption_at_1_per_μm_eV": 2.52, "onset_above_band_gap_eV": 0.0, "onset_of_direct_absorption_at_10_per_μm_eV": 3.66, "direct_absorption_at_589_nm_per_μm": 0, "efficiency_of_an_ideal_solar_cell_0.5_μm_thick_by_direct_absorption_percent": 11.8}, "structure": {"cell": {"a": 20.874, "b": 3.834, "c": 8.97, "beta": 91.07}, "sites": [["Ba", "2a", 0, 0, 0], ["Ba", "2a", 0.036, 0, 0.5052], ["Nb", "2a", 0.2568, 0, 0.9912], ["Nb", "2a", 0.384, 0, 0.3087], ["Nb", "2a", 0.3892, 0, 0.6798], ["Nb", "2a", 0.6476, 0, 0.193], ["Nb", "2a", 0.6493, 0, 0.8138], ["Nb", "2a", 0.7759, 0, 0.5043], ["O", "2a", 0.1662, 0, 0.1679], ["O", "2a", 0.303, 0, 0.503], ["O", "2a", 0.3083, 0, 0.1646], ["O", "2a", 0.3148, 0, 0.8473], ["O", "2a", 0.4479, 0, 0.1756], ["O", "2a", 0.453, 0, 0.8198], ["O", "2a", 0.5815, 0, 0.6849], ["O", "2a", 0.5819, 0, 0.3195], ["O", "2a", 0.5958, 0, 0.0066], ["O", "2a", 0.7195, 0, 0.6536], ["O", "2a", 0.7199, 0, 0.3461], ["O", "2a", 0.7289, 0, 0.0124], ["O", "2a", 0.8607, 0, 0.343], ["O", "2a", 0.8608, 0, 0.6594], ["N", "2a", 0.1726, 0, 0.8495], ["N", "2a", 0.4362, 0, 0.4995]], "relaxed_in": "r²SCAN", "starting_structure": "a calculated one from the Materials Project"}, "ground_state": {"method": "r²SCAN", "program": "dft", "energy_above_hull_meV_per_atom": 90, "magnetic_order": "none"}, "notes_on_the_results": {"notes": ["Every transition is moved up by 0.69 eV, which makes the least direct gap 2.52 eV, as in HSE06. That is also its band gap.", "The transition across r²SCAN's least direct gap, at Γ, is allowed: its Kane energy 2|p|²/m is 1.07 eV, as a mean over polarisations.", "Some polarisation reaches 1 per μm at 2.52 eV, and at 3.63 eV all of them do, a spread of 1.11 eV. The first polarisation lies along b and the last at 21° from a, 90° apart.", "Up to 10 eV, the mean ε₂, smoothed by 0.1 eV, has peaks of 0.94 at 2.7 eV and 5.9 at 6.3 eV.", "The mean index rises by 0.2600 from 656 to 486 nm, for an Abbe number of 5.2, which doesn't count, since the crystal absorbs at or near those wavelengths.", "Sunlight (AM1.5G) offers 5.9 mA/cm² above the band gap of 2.52 eV, of which a film 500 nm thick on a mirror, with no reflection at its front, absorbs 5.8. With only the radiative loss of a perfect absorber with that gap, a film's efficiency would be 11.8%.", "The remaining notes are on the crystal's structure and ground state.", "Another structure of this formula, one from the Materials Project in space group Cm too but with its atoms arranged differently, lies 5 meV per atom below the crystal."]}, "run_times": {"this_property": ["HSE06 single point with band energies (24 atoms, 36 k-points, bands at 3 k-points): 68 s on 16 vCPUs (AMD EPYC).", "r²SCAN single point with independent-particle optics (24 atoms, 60 k-points, 30-point k-mesh for the optics, 212 bands, k·p interpolation between the k-points): 2.2 min on 4 vCPUs (AMD EPYC).", "r²SCAN single point with independent-particle optics (24 atoms, 60 k-points, 1 k-point for the optics, 75 empty bands): 16 s on 16 vCPUs (AMD EPYC).", "Together these used 31 vCPU-minutes."]}}